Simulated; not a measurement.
{"formula": "LaCuZnP2", "space_group": "P3m1", "property": "surface energy and band edges", "of": {"face": "(1 0 -1 2)", "terminations": ["P, with Zn at 0.29 Å beneath it as cut", "P, with LaCu at 0.40 Å beneath it as cut"]}, "method": {"name": "r²SCAN on a slab, with HSE06 for the band edges that are marked so", "program": "dft", "known_error": "In our tests on ten faces, ionisation energies were on average 0.4 eV off in HSE06 and 0.8 in r²SCAN, and up to 1.1 and 1.7 too low (MgO), and seven faces' affinities 0.3 and 0.4 eV off on average, and up to 0.9 and 1.2; the surface energy is untested."}, "notes": ["The band edges given are the crystal's own.", "The surface stress is rough: in our test on one face of a metal, it went from 0.8 to 1.9 N/m with the mesh and the thickness.", "The slab's two sides differ, so its energy and stress are their means, and any pair of numbers is in the order of the terminations.", "The slab is bare and stoichiometric. A learned potential (PET-OMat) chose its cut and starting positions, from which r²SCAN relaxed it, with its middle held. A reconstruction may have been missed."], "caution": "Some of these results are doubtful; see the notes after them.", "values": {"mean_surface_energy_J_per_m2": 0.71, "ionisation_energy_eV": [4.1, 3.7], "electron_affinity_eV": [3.85, 3.45], "ionisation_energy_hse06_eV": [4.33, 3.92], "electron_affinity_hse06_eV": [3.84, 3.43], "work_function_eV": [3.94, 3.54], "mean_tensile_surface_stress_averaged_over_directions_N_per_m": -0.1, "outer_atoms_move_out_from_slab_middle_A": [{"P": -0.02}, {"P": -0.07}]}, "structure": {"cell": {"a": 4.055, "c": 6.789}, "sites": [["La", "1a", 0, 0, 0], ["Cu", "1b", "1/3", "2/3", 0.349], ["Zn", "1c", "2/3", "1/3", 0.6084], ["P", "1b", "1/3", "2/3", 0.7153], ["P", "1c", "2/3", "1/3", 0.2556]], "relaxed_in": "r²SCAN", "starting_structure": "a calculated one from the Alexandria database", "slab": {"atoms": 45, "thickness_A": 22.0, "surface_cell": {"a": 4.06, "b": 9.77, "gamma": 90.0}}}, "ground_state": {"method": "r²SCAN", "program": "dft", "energy_above_hull_meV_per_atom": 0, "magnetic_order": "none"}, "notes_on_the_results": {"notes": ["The slab has next to no gap, because its faces have states of their own or charge passes between them. Moments or a larger reconstruction could open a gap and lower the energy.", "HSE06 was run on a mesh that is coarse for a slab with no gap, so its band edges are less sure.", "The cut breaks 5.0 Cu–P (2.43 to 2.49 Å), 5.0 La–P (2.91 to 3.04 Å) and 5.0 Zn–P (2.40 to 2.45 Å) bonds per nm², besides 5.0 Cu–Zn (2.93 Å) and 5.0 La–Cu (3.33 Å) contacts, for the two new faces together.", "The remaining notes are on the crystal's structure and ground state.", "In r²SCAN, a gap as narrow as this crystal's is often half the real one, or less."]}, "run_times": {"this_property": ["The learned potential PET-OMat, first guess at the structure, which DFT may not use (5 atoms): 9 s on 4 vCPUs (AMD EPYC).", "The learned potential PET-OMat, screening and relaxations of candidate slabs, 5 runs (at most 128 atoms): from 26 s (1 face) to 2.9 min (12 faces) on 16 vCPUs, summing to 5.3 min.", "r²SCAN single point, 15 runs: from 11 s (15 atoms, 196 k-points, cell with vacuum) to 2.3 min (45 atoms, 70 k-points, cell with vacuum) on 16 vCPUs (AMD EPYC), summing to 14 min.", "r²SCAN single point, 11 runs: from 6 s (5 atoms, 245 k-points) to 92 s (5 atoms, 2,268 k-points) on 4 vCPUs (AMD EPYC), summing to 5.9 min.", "r²SCAN relaxation in a fixed cell, 7 runs (cell with vacuum): from 30 s (30 atoms, 12 k-points, 5 steps) to 59 s (45 atoms, 36 k-points, 2 steps) on 16 vCPUs (AMD EPYC), summing to 5.0 min.", "r²SCAN single point with band energies, 3 runs (45 atoms, cell with vacuum): from 87 s (20 k-points, bands at 20 k-points) to 2.4 min (84 k-points, bands at 21 k-points) on 16 vCPUs (AMD EPYC), summing to 5.7 min.", "r²SCAN single point with band energies, 2 runs (5 atoms, bands at 1 k-point): 6 s (196 k-points) and 7 s (240 k-points) on 4 vCPUs (AMD EPYC).", "HSE06 single point with band energies (5 atoms, 196 k-points, bands at 2 k-points): 19 s on 16 vCPUs (AMD EPYC).", "HSE06 single point, 3 runs (30 atoms, cell with vacuum): from 78 s (9 k-points) to 1.8 min (8 k-points) on 16 vCPUs (AMD EPYC), summing to 4.7 min.", "Together these used 9.8 vCPU-hours.", "These runs were for 5 cuts of its faces together."]}}